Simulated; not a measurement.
{"subject": "Diffusion of Al along the coincidence interface of W(001) with TiN(001)", "series": ["Solutes and the host's own atoms diffusing along the coincidence interface of W(001) with TiN(001), in which the moving element changes", "Diffusion of Al along interfaces of W (bcc), in which the liner or cap changes"], "method": "Plane-wave PAW r²SCAN, at a cutoff of 510 eV, with no spin–orbit coupling, zero-point energy, tunnelling or entropy. The periodic cell has 143 sites and one defect, 9.0 Å from its images. Its size is fixed, as are the atoms at its second interface, 14.6 Å away through the W and 8.7 Å on the other side. The perfect crystal's cell has 128 sites, and meshes that are about as dense. A learned potential proposed the defect's forms and the hops between them, some of several atoms at once, from 4.5 Å into the W, where heights are negative, to 1.0 Å beyond the interface. The guest wasn't tried on the sites of the TiN or inside that, where it may lie lower. An optimiser of ours then relaxed on r²SCAN's forces the forms that might be lowest, and the forms and saddles of the lowest routes, aiming at 0.03 eV/Å, on 5 k-points and with a Gaussian smearing of 0.25 eV. Those runs had no spin. It passed by those of the host's hops that the potential, corrected by the case's DFT results, put about 0.3 eV or more under their route's top. For some lesser hop it found only a path that stays under the route's top, and no saddle. Hops in which atoms pass from site to site in a ring round the cell were left out. Each relaxed hop was traced from end to end, in steps that move no atom by more than about 1 Å, so a short one may have no points but its ends and its top. No frequencies were calculated. Each energy is a single point on 30 k-points, with a search for lower electronic states, extrapolated from a smearing of 0.15 eV. There the program solves a few k-points and interpolates to the rest, and the search's trials take a coarser mesh. The other methods are such single points on r²SCAN's deciding structures, on 30 k-points, scaled to their own volume of W: PBEsol (480 eV, lengths × 0.9952) and RPBE (480 eV, lengths × 1.0091). Lengths, charges and moments are r²SCAN's. A route is a chain of hops that carries Al on without end, at least partly along the named direction, and its migration barrier is its highest point over that defect's lowest form. A guest and its vacancy or extra atom travel together, within about half the cell's width, so routes on which they part are left out. Each activation energy counts from the lowest state in its own cell, so where the interface binds the mover it can have a higher one than the crystal and still carry more. An activation energy adds the cost of forming that defect from the lowest state of Al in the same cell, with the host's atoms taken from or given to the perfect crystal.", "known_errors": "In random cases without a gap, a second search, twice as hard and on another potential, changed the easiest direction's value by 0.03 eV on average (2% of the mean value), and by over 0.1 eV in 4 of 32, and the other direction's by 0.02 eV on average (1% of the mean value), and by over 0.1 eV in 3 of 32. In tests, mostly of metals' grain boundaries, a new search in a cell of about twice the area changed the easiest direction's value by 0.15 eV on average (8% of the mean value), and by over 0.1 eV in 7 of 12, and the other direction's by 0.13 eV on average (6% of the mean value), and by over 0.1 eV in 3 of 11. One ordered boundary or interface at 0 K isn't a real one, which is more disordered and has many routes.", "lab_check": "This sort missed its lab check, of activation energies along wires' interfaces. Differences between liners or caps were off by 0.39 eV, or 128% of their measured size. Real liners and caps are often amorphous, and ours are crystals.", "clean_interface": {"method": "r²SCAN", "surface_cells_of_wire_and_partner": [8, 9], "angle_between_their_shortest_lattice_vectors_deg": 45.0, "wire_strain_percent": 0, "partner_principal_strains_percent": [-0.2, -0.2], "wire_thickness_A": 14.6, "partner_thickness_A": 8.7, "wire_atoms_in_a_full_layer": 8, "wire_atoms_added_at_the_interface": -1, "wires_outer_layers": [{"atoms": 7, "spacing_from_the_partners_first_layer_A": 2.14}], "pairs_across_the_interface": {"W-N": {"shortest_A": 2.17, "within_2.8_A": {"pairs_per_nm2": 8.7, "mean_A": 2.23}}, "W-Ti": {"shortest_A": 2.57, "within_3.86_A": {"pairs_per_nm2": 39.8, "mean_A": 3.21}}}, "work_of_separation_J_m2": 2.54, "parted_face": "The faces keep the interface's own arrangement or number of atoms, so they aren't both perfect.", "work_of_adhesion_against_a_perfect_face_J_m2": 2.47, "work_of_parting_one_layer_within_the_wire_J_m2": 5.62, "found_by": "learned potentials' searches over translations and the number of the wire's atoms, with the lowest forms relaxed in r²SCAN. The orientation and termination were chosen, and the interface was kept sharp."}, "doubts": ["Some of these results are doubtful; see the notes after them."], "in_the_perfect_crystal": [{"defect": "Al on a site", "searched": {"PET-MAD": {"starts": 5, "forms": 1}, "r²SCAN": {"forms": 1}}, "forms": [{"form": "A", "Al": {"neighbours_A": {"W": [2.77, 2.77, 2.77, 2.77, 2.77, 2.77, 2.77, 2.77, 3.13, 3.13, 3.13, 3.13, 3.13, 3.13]}, "next_atom_beyond_those_A": 4.48, "Voronoi_volume_A3": 16.1, "from_the_nearest_W_site_A": 0.0, "Bader_charge_e": 1.59}, "over_the_lowest_form_eV": {"r²SCAN": 0.0}}], "lowest_form_over_the_lowest_state_of_Al_here_eV": {"r²SCAN": 0.0, "PBEsol": 0.0, "RPBE": 0.0}}, {"defect": "Al in place of W, with one W vacancy", "searched": {"PET-MAD": {"starts": 25, "forms": 6, "paths": 15}, "r²SCAN": {"forms": 2, "paths": 2, "further_tops_looked_at": 1}}, "forms": [{"form": "A", "Al": {"neighbours_A": {"W": [2.73, 2.73, 2.73, 2.8, 2.8, 2.8, 2.9, 3.03, 3.03, 3.03, 3.23, 3.23, 3.24]}, "next_atom_beyond_those_A": 4.32, "Voronoi_volume_A3": 17.9, "from_the_nearest_W_site_A": 0.16, "Bader_charge_e": 1.46}, "emptiest_W_site_before_it_was_emptied": {"neighbours_A": {"W": [2.74, 2.74, 2.74, 2.74, 2.74, 2.74, 2.74, 2.74, 3.17, 3.17, 3.17, 3.17, 3.17, 3.17]}, "next_atom_beyond_those_A": 4.48, "Voronoi_volume_A3": 15.9}, "nearest_atom_to_that_site_now_A": 2.58, "Al_to_that_A": 2.58, "over_the_lowest_form_eV": {"r²SCAN": 0.0}}, {"form": "B", "Al": {"neighbours_A": {"W": [2.76, 2.76, 2.76, 2.76, 2.77, 2.77, 2.77, 2.77, 3.12, 3.12, 3.12, 3.13, 3.14]}, "next_atom_beyond_those_A": 4.46, "Voronoi_volume_A3": 16.4, "from_the_nearest_W_site_A": 0.01, "Bader_charge_e": 1.46}, "emptiest_W_site_before_it_was_emptied": {"neighbours_A": {"W": [2.74, 2.74, 2.74, 2.74, 2.74, 2.74, 2.74, 2.74, 3.17, 3.17, 3.17, 3.17, 3.17, 3.17]}, "next_atom_beyond_those_A": 4.48, "Voronoi_volume_A3": 15.9}, "nearest_atom_to_that_site_now_A": 2.71, "Al_to_that_A": 3.16, "over_the_lowest_form_eV": {"r²SCAN": 0.46}}], "lowest_form_over_the_lowest_state_of_Al_here_eV": {"r²SCAN": 3.37, "PBEsol": 3.25, "RPBE": 3.03}, "main_hops": [{"hop": 1, "between_forms": ["A", "A"], "atoms_that_move_A": [["Al", 2.42]], "Al_at_the_top": {"neighbours_A": {"W": [2.66, 2.66, 2.66, 2.66, 2.66, 2.66]}, "next_atom_beyond_those_A": 3.41, "Voronoi_volume_A3": 19.5, "Bader_charge_e": 1.74}, "top_over_its_two_ends_eV": {"r²SCAN": [0.67, 0.67]}, "top_over_the_lowest_form_eV": {"r²SCAN": 0.67}}, {"hop": 2, "between_forms": ["A", "B"], "atoms_that_move_A": [["W", 2.69]], "W_at_the_top": {"neighbours_A": {"W": [2.65, 2.66, 2.68, 2.7, 2.7], "Al": [2.69]}, "next_atom_beyond_those_A": 3.28, "Voronoi_volume_A3": 19.5, "Bader_charge_e": -0.2}, "top_over_its_two_ends_eV": {"r²SCAN": [2.13, 1.67]}, "top_over_the_lowest_form_eV": {"r²SCAN": 2.13}}], "lowest_route_in_any_direction": {"hops_in_a_repeat": 5, "repeat_A": 2.74, "highest_hop": 2, "migration_barrier_eV": {"r²SCAN": 2.13, "PBEsol": 1.97, "RPBE": 1.9}}}, {"defect": "Al as an interstitial, or on a site beside an interstitial W atom", "not_calculated": "The learned potential put this defect's forms, and any routes that it found, over 1 eV above another's."}], "at_the_interface": [{"defect": "Al on a site", "searched": {"PET-MAD": {"starts": 39, "forms": 23}, "r²SCAN": {"forms": 3}}, "forms": [{"form": "A", "Al": {"height_A": -1.24, "neighbours_A": {"W": [2.64, 2.65, 2.66, 2.68, 2.92, 3.12, 3.12, 3.22, 3.22], "Ti": [2.71, 2.77], "N": [2.85, 2.93]}, "next_atom_beyond_those_A": 3.86, "Voronoi_volume_A3": 16.3, "from_the_nearest_W_site_A": 0.27, "Bader_charge_e": 0.99}, "over_the_lowest_form_eV": {"r²SCAN": 0.0}}, {"form": "B", "Al": {"height_A": -1.24, "neighbours_A": {"W": [2.64, 2.65, 2.66, 2.68, 2.92, 3.12, 3.12, 3.22, 3.22], "Ti": [2.71, 2.78], "N": [2.85, 2.94]}, "next_atom_beyond_those_A": 3.86, "Voronoi_volume_A3": 16.3, "from_the_nearest_W_site_A": 0.27, "Bader_charge_e": 0.99}, "over_the_lowest_form_eV": {"r²SCAN": 0.02}}], "lowest_form_over_the_lowest_state_of_Al_here_eV": {"r²SCAN": 0.0, "PBEsol": 0.0, "RPBE": 0.0}}, {"defect": "Al in place of W, with one W vacancy", "searched": {"PET-MAD": {"starts": 292, "forms": 266, "paths": 369}, "r²SCAN": {"forms": 34, "paths": 10, "further_tops_looked_at": 7}}, "forms": [{"form": "A", "Al": {"height_A": -1.24, "neighbours_A": {"W": [2.6, 2.65, 2.67, 2.69, 2.9, 3.05, 3.25, 3.27], "N": [2.68, 2.99], "Ti": [2.7, 2.85]}, "next_atom_beyond_those_A": 3.77, "Voronoi_volume_A3": 16.6, "from_the_nearest_W_site_A": 0.23, "Bader_charge_e": 1.04}, "emptiest_W_site_before_it_was_emptied": {"height_A": -1.08, "neighbours_A": {"N": [2.17], "W": [2.55, 2.55], "Ti": [2.57]}, "next_atom_beyond_those_A": 2.88, "Voronoi_volume_A3": 16.2}, "nearest_atom_to_that_site_now_A": 2.33, "Al_to_that_A": 3.18, "over_the_lowest_form_eV": {"r²SCAN": 0.0}}, {"form": "B", "Al": {"height_A": -2.6, "neighbours_A": {"W": [2.64, 2.67, 2.69, 2.71, 2.77, 2.81, 3.06, 3.11, 3.13, 3.16, 3.21]}, "next_atom_beyond_those_A": 3.75, "Voronoi_volume_A3": 19.4, "from_the_nearest_W_site_A": 0.18, "Bader_charge_e": 1.45}, "emptiest_W_site_before_it_was_emptied": {"height_A": -1.08, "neighbours_A": {"N": [2.17], "W": [2.55, 2.55], "Ti": [2.57]}, "next_atom_beyond_those_A": 2.88, "Voronoi_volume_A3": 16.2}, "nearest_atom_to_that_site_now_A": 2.29, "Al_to_that_A": 2.41, "over_the_lowest_form_eV": {"r²SCAN": 0.02}}, {"form": "C", "Al": {"height_A": -1.17, "neighbours_A": {"N": [2.39], "W": [2.58, 2.63, 2.75, 2.76, 2.96, 3.1], "Ti": [2.66, 2.94]}, "next_atom_beyond_those_A": 3.12, "Voronoi_volume_A3": 16.6, "from_the_nearest_W_site_A": 0.16, "Bader_charge_e": 1.19}, "emptiest_W_site_before_it_was_emptied": {"height_A": -1.08, "neighbours_A": {"N": [2.17], "W": [2.55, 2.55], "Ti": [2.57]}, "next_atom_beyond_those_A": 2.88, "Voronoi_volume_A3": 16.2}, "nearest_atom_to_that_site_now_A": 2.28, "Al_to_that_A": 4.04, "over_the_lowest_form_eV": {"r²SCAN": 0.1}}, {"form": "D", "Al": {"height_A": -1.4, "neighbours_A": {"W": [2.56, 2.6, 2.62, 2.64, 2.79, 3.01, 3.07], "Ti": [2.62], "N": [3.04, 3.18]}, "next_atom_beyond_those_A": 3.39, "Voronoi_volume_A3": 17.3, "from_the_nearest_W_site_A": 2.34, "Bader_charge_e": 1.1}, "emptiest_W_site_before_it_was_emptied": {"height_A": -1.07, "neighbours_A": {"N": [2.18], "W": [2.58, 2.61, 2.76, 2.85], "Ti": [2.62, 2.94]}, "next_atom_beyond_those_A": 3.12, "Voronoi_volume_A3": 16.4}, "nearest_atom_to_that_site_now_A": 2.36, "Al_to_that_A": 2.83, "over_the_lowest_form_eV": {"r²SCAN": 0.49}}, {"form": "E", "Al": {"height_A": -2.4, "neighbours_A": {"W": [2.76, 2.77, 2.85, 2.86, 2.87, 2.9, 2.95, 3.04, 3.06, 3.19, 3.24, 3.3]}, "next_atom_beyond_those_A": 3.61, "Voronoi_volume_A3": 19.5, "from_the_nearest_W_site_A": 0.24, "Bader_charge_e": 1.22}, "emptiest_W_site_before_it_was_emptied": {"height_A": -1.05, "neighbours_A": {"N": [2.38, 2.9], "W": [2.61, 2.72, 2.77, 2.79, 3.05, 3.11], "Ti": [2.62, 2.67]}, "next_atom_beyond_those_A": 3.16, "Voronoi_volume_A3": 15.7}, "nearest_atom_to_that_site_now_A": 2.37, "Al_to_that_A": 2.37, "over_the_lowest_form_eV": {"r²SCAN": 0.78}}, {"form": "F", "Al": {"height_A": -2.52, "neighbours_A": {"W": [2.69, 2.72, 2.75, 2.8, 2.8, 2.82, 2.94, 3.07, 3.13, 3.15, 3.17, 3.18]}, "next_atom_beyond_those_A": 3.65, "Voronoi_volume_A3": 18.4, "from_the_nearest_W_site_A": 0.18, "Bader_charge_e": 1.46}, "emptiest_W_site_before_it_was_emptied": {"height_A": -1.07, "neighbours_A": {"N": [2.18], "W": [2.58, 2.61, 2.76, 2.85], "Ti": [2.62, 2.94]}, "next_atom_beyond_those_A": 3.12, "Voronoi_volume_A3": 16.4}, "nearest_atom_to_that_site_now_A": 2.34, "Al_to_that_A": 2.98, "over_the_lowest_form_eV": {"r²SCAN": 1.0}}], "lowest_form_over_the_lowest_state_of_Al_here_eV": {"r²SCAN": 0.76, "PBEsol": 0.89, "RPBE": 0.63}, "main_hops": [{"hop": 1, "between_forms": ["D", "B"], "atoms_that_move_A": [["W", 2.52], ["Al", 2.39]], "Al_at_the_top": {"height_A": -1.45, "neighbours_A": {"W": [2.57, 2.58, 2.64, 2.66, 2.72, 2.98, 3.16], "Ti": [2.66], "N": [3.02]}, "next_atom_beyond_those_A": 3.29, "Voronoi_volume_A3": 17.8, "Bader_charge_e": 1.16}, "top_over_its_two_ends_eV": {"r²SCAN": [2.33, 2.8]}, "top_over_the_lowest_form_eV": {"r²SCAN": 2.82}}, {"hop": 2, "between_forms": ["F", "E"], "atoms_that_move_A": [["W", 3.3]], "W_at_the_top": {"height_A": -1.01, "neighbours_A": {"N": [2.21], "Al": [2.44], "Ti": [2.5, 2.81], "W": [2.57]}, "next_atom_beyond_those_A": 2.91, "Voronoi_volume_A3": 18.1, "Bader_charge_e": -0.43}, "top_over_its_two_ends_eV": {"r²SCAN": [2.07, 2.29]}, "top_over_the_lowest_form_eV": {"r²SCAN": 3.07}}], "lowest_route_along_[010]": {"hops_in_a_repeat": 16, "repeat_A": {"[010]": 6.34, "[-100]": 6.34}, "highest_hop": 2, "migration_barrier_eV": {"r²SCAN": 3.07, "PBEsol": 2.99, "RPBE": 2.96}}, "lowest_route_along_[-100]": {"hops_in_a_repeat": 16, "repeat_A": {"[010]": 6.34, "[-100]": 6.34}, "highest_hop": 2, "migration_barrier_eV": {"r²SCAN": 3.07, "PBEsol": 2.99, "RPBE": 2.96}}}, {"defect": "Al as an interstitial, or on a site beside an interstitial W atom", "searched": {"PET-MAD": {"starts": 327, "forms": 100, "paths": 941}, "r²SCAN": {"forms": 19, "paths": 14, "further_tops_looked_at": 10}}, "forms": [{"form": "A", "Al": {"height_A": -1.47, "neighbours_A": {"W": [2.58, 2.58, 2.58, 2.58, 2.77, 2.89, 2.98, 2.98, 3.04], "Ti": [2.63], "N": [3.11]}, "next_atom_beyond_those_A": 3.27, "Voronoi_volume_A3": 15.9, "from_the_nearest_W_site_A": 2.47}, "over_the_lowest_form_eV": {"r²SCAN": 0.0}}, {"form": "B", "Al": {"height_A": -0.33, "neighbours_A": {"N": [1.77]}, "next_atom_beyond_those_A": 2.46, "Voronoi_volume_A3": 11.6, "from_the_nearest_W_site_A": 2.18, "Bader_charge_e": 1.89}, "over_the_lowest_form_eV": {"r²SCAN": 0.89}}, {"form": "C", "Al": {"height_A": -1.05, "neighbours_A": {"N": [2.1]}, "next_atom_beyond_those_A": 2.66, "Voronoi_volume_A3": 16.9, "from_the_nearest_W_site_A": 0.16, "Bader_charge_e": 1.21}, "W_atom_farthest_off_a_site": {"height_A": -1.24, "neighbours_A": {"N": [2.5], "Ti": [2.53], "W": [2.56, 2.57, 2.72, 2.78, 2.79, 2.98, 3.02, 3.02]}, "next_atom_beyond_those_A": 3.16, "Voronoi_volume_A3": 15.6, "from_the_nearest_W_site_A": 2.4}, "Al_to_that_A": 3.25, "host_atoms_well_off_their_sites": 1, "over_the_lowest_form_eV": {"r²SCAN": 1.18}}], "lowest_form_over_the_lowest_state_of_Al_here_eV": {"r²SCAN": 0.15, "PBEsol": 0.03, "RPBE": 0.24}, "main_hops": [{"hop": 1, "between_forms": ["C", "B"], "atoms_that_move_A": [["W", 3.35], ["Al", 2.61]], "Al_at_the_top": {"height_A": -0.91, "neighbours_A": {"N": [2.26], "W": [2.39, 2.55, 2.66, 2.77, 2.77], "Ti": [2.45, 2.88]}, "next_atom_beyond_those_A": 3.01, "Voronoi_volume_A3": 15.0, "Bader_charge_e": 1.5}, "top_over_its_two_ends_eV": {"r²SCAN": [2.25, 2.54]}, "top_over_the_lowest_form_eV": {"r²SCAN": 3.43}}, {"hop": 2, "between_forms": ["one that isn't listed", "one that isn't listed"], "atoms_that_move_A": [["W", 2.3], ["W", 1.12]], "W_at_the_top": {"height_A": -0.76, "neighbours_A": {"N": [2.07, 2.78], "W": [2.48, 2.68, 2.69], "Ti": [2.6, 2.65]}, "next_atom_beyond_those_A": 3.17, "Voronoi_volume_A3": 16.5, "Bader_charge_e": 0.19}, "top_over_the_lowest_form_eV": {"r²SCAN": 3.43}}], "lowest_route_along_[010]": {"hops_in_a_repeat": 11, "repeat_A": {"[010]": 6.34, "[-100]": 6.34}, "highest_hop": 2, "migration_barrier_eV": {"r²SCAN": 3.43, "PBEsol": 3.3, "RPBE": 3.16}}, "lowest_route_along_[-100]": {"hops_in_a_repeat": 11, "repeat_A": {"[010]": 6.34, "[-100]": 6.34}, "highest_hop": 2, "migration_barrier_eV": {"r²SCAN": 3.43, "PBEsol": 3.3, "RPBE": 3.16}}}], "result": {"in the perfect crystal": {"carried_in_r²SCAN_by": "Al in place of W, with one W vacancy", "activation_energy_eV": {"r²SCAN": 5.5, "PBEsol": 5.22, "RPBE": 4.93}}, "along [010]": {"carried_in_r²SCAN_by": "Al as an interstitial, or on a site beside an interstitial W atom", "activation_energy_eV": {"r²SCAN": 3.58, "PBEsol": 3.33, "RPBE": 3.39}}, "along [-100]": {"carried_in_r²SCAN_by": "Al as an interstitial, or on a site beside an interstitial W atom", "activation_energy_eV": {"r²SCAN": 3.58, "PBEsol": 3.33, "RPBE": 3.39}}, "segregation_energy_eV_negative_if_bound": {"r²SCAN": -1.0, "PBEsol": -0.9, "RPBE": -1.0}, "easiest_top_over_the_lowest_state_in_the_perfect_crystal_eV": {"r²SCAN": 2.58, "PBEsol": 2.43, "RPBE": 2.39}, "easiest_direction_less_the_perfect_crystal_eV": {"r²SCAN": -1.92, "PBEsol": -1.88, "RPBE": -1.53}, "agreement": "The methods agree on the sign. In r²SCAN, PBEsol and RPBE the activation energy is lower along the interface. They span 0.39 eV, or 20% of the largest.", "with_the_segregation_energy_counted": {"about": "That difference plus the segregation energy is the change in the activation energy of the flux of Al, while it's dilute and in equilibrium with the perfect crystal. A strongly bound one soon fills its sites, and then gains less.", "easiest_direction_less_the_perfect_crystal_eV": {"r²SCAN": -2.92, "PBEsol": -2.78, "RPBE": -2.53}, "agreement": "The methods agree on the sign. In r²SCAN, PBEsol and RPBE that flux has a lower activation energy along the interface. They span 0.39 eV, or 13% of the largest."}, "log10_rates": {"about": "The common logarithm of (kT/h) exp(−E/kT), per second, with that activation energy as E. The prefactor is assumed, and entropies and correlation are left out, so it may be off by a few powers of ten.", "at_100_C": {"easiest direction": {"r²SCAN": -35.5, "PBEsol": -32.1, "RPBE": -32.9, "spread": 3.4}, "perfect crystal": {"r²SCAN": -61.4, "PBEsol": -57.6, "RPBE": -53.7, "spread": 7.7}}, "at_400_C": {"easiest direction": {"r²SCAN": -13.7, "PBEsol": -11.8, "RPBE": -12.2, "spread": 1.9}, "perfect crystal": {"r²SCAN": -28.0, "PBEsol": -25.9, "RPBE": -23.8, "spread": 4.2}}}}, "structures": {"of": "Al as an interstitial, or on a site beside an interstitial W atom, at the interface, relaxed in r²SCAN", "cell_A": [[6.3378, 6.3378, 0.0], [-6.3378, 6.3378, 0.0], [-0.3245, -0.1591, 23.2528]], "interface_at_z_A": 11.63, "symbols": "Ti N Ti N Ti N Ti N Ti N Ti N Ti N Ti N Ti N W W W W W W W W Ti N Ti N Ti N Ti N Ti N Ti N Ti N Ti N Ti N Ti N Ti N Ti N Ti N Ti N Ti N Ti N Ti N Ti N Ti N Ti N Ti N Ti N Ti N Ti N Ti N Ti N Ti N W W W W W W W W W W W W W W W W W W W W W W W W W W W W W W W W W W W W W W W W W W W W W W W W W W W W W W W W W W W W W W W Al", "lowest_form_A": [[6.41, -4.27, 19.05], [-0.03, -0.02, 19.1], [2.07, -0.14, 19.0], [2.14, -2.21, 19.09], [4.22, -2.2, 18.96], [4.22, -4.28, 18.87], [10.56, -0.16, 19.13], [4.22, 4.1, 19.36], [6.41, 4.2, 19.0], [6.3, 1.95, 19.12], [8.38, 2.06, 19.04], [8.47, -0.02, 19.1], [8.36, -2.13, 18.97], [2.14, 1.96, 19.13], [4.22, 2.05, 19.14], [4.22, -0.14, 18.91], [6.37, -0.15, 19.0], [6.3, -2.21, 19.07], [5.82, -5.66, 21.23], [5.84, -2.35, 21.23], [2.57, -2.35, 21.23], [2.66, 0.99, 21.28], [9.19, -2.43, 21.35], [8.93, 0.67, 21.23], [5.76, 1.0, 21.26], [5.55, 3.93, 21.37], [6.37, 2.07, 12.78], [6.3, -0.05, 12.6], [8.38, -0.15, 12.72], [8.48, -2.21, 12.64], [4.26, 4.13, 12.8], [4.24, 2.06, 12.86], [4.24, -0.12, 12.7], [4.15, -2.2, 12.57], [6.32, -2.2, 12.78], [6.3, -4.36, 12.6], [2.04, 2.08, 12.72], [2.15, -0.02, 12.68], [2.04, -2.2, 12.78], [8.49, 1.96, 12.68], [4.24, -4.28, 12.69], [10.58, -0.13, 12.86], [0.03, -0.15, 12.78], [6.32, 4.13, 12.69], [6.32, -0.08, 14.78], [6.32, -2.2, 14.79], [8.46, -2.2, 14.84], [2.1, 2.03, 14.84], [4.19, 1.99, 14.81], [4.22, -0.1, 14.8], [4.19, -2.2, 14.75], [4.22, -4.31, 14.79], [6.33, -4.33, 14.77], [-0.01, -0.09, 14.85], [2.14, -0.06, 14.8], [2.1, -2.2, 14.82], [8.48, 1.99, 14.8], [8.44, -0.1, 14.83], [10.53, -0.06, 14.8], [4.22, 4.13, 14.88], [6.32, 4.13, 14.86], [6.33, 2.02, 14.86], [6.32, -2.22, 16.87], [6.34, -4.31, 16.92], [2.14, 2.02, 16.99], [2.11, -0.09, 16.92], [4.22, -0.04, 16.96], [4.22, -2.2, 16.89], [4.23, -4.35, 16.97], [10.56, -0.11, 16.98], [-0.04, -0.06, 16.97], [6.33, 4.13, 16.95], [2.12, -2.22, 16.91], [8.43, 2.02, 16.93], [8.47, -0.07, 16.97], [8.45, -2.2, 16.93], [4.22, 4.12, 17.03], [4.22, 2.04, 16.99], [6.29, 2.01, 16.99], [6.33, -0.09, 16.91], [7.36, -3.94, 22.75], [7.36, -0.79, 22.74], [4.21, -0.78, 22.71], [4.21, 2.36, 22.89], [10.54, -0.75, 22.83], [4.21, -3.95, 22.71], [7.39, 2.4, 22.76], [1.05, -0.79, 22.74], [9.27, -2.2, 1.14], [9.28, 0.98, 1.11], [6.13, 0.95, 1.12], [6.13, 4.14, 1.14], [6.12, -5.36, 1.11], [6.1, -2.2, 1.1], [2.96, -2.2, 1.1], [2.94, 0.95, 1.12], [10.87, -0.61, 2.7], [4.53, -3.78, 2.66], [7.71, 2.55, 2.68], [1.36, -0.62, 2.68], [7.69, -3.79, 2.68], [7.7, -0.62, 2.68], [4.53, -0.62, 2.66], [4.53, 2.55, 2.72], [9.28, 0.97, 4.26], [2.95, -2.2, 4.26], [6.12, 4.13, 4.27], [6.12, -5.37, 4.26], [6.12, -2.2, 4.26], [6.12, 0.97, 4.26], [2.94, 0.96, 4.27], [9.29, -2.2, 4.27], [4.53, -3.79, 5.81], [4.53, -0.61, 5.82], [1.36, -0.62, 5.85], [7.71, -3.79, 5.83], [7.71, -0.62, 5.83], [7.69, 2.55, 5.85], [4.53, 2.55, 5.87], [10.87, -0.62, 5.86], [6.13, -2.2, 7.39], [6.12, 0.98, 7.4], [2.94, 0.96, 7.41], [9.3, -2.2, 7.41], [9.28, 0.97, 7.41], [2.93, -2.2, 7.4], [6.1, 4.13, 7.43], [6.12, -5.39, 7.4], [7.74, -0.58, 8.98], [7.68, 2.58, 9.06], [4.52, 2.54, 9.08], [10.86, -0.61, 9.08], [4.52, -3.81, 8.93], [4.51, -0.6, 8.93], [1.34, -0.65, 9.06], [7.74, -3.83, 8.98], [9.23, 1.11, 10.55], [3.26, -2.2, 10.51], [6.11, 4.13, 10.54], [6.06, -5.16, 10.53], [6.06, 0.75, 10.53], [2.89, 0.82, 10.55], [9.14, -2.2, 10.52], [6.12, -2.2, 10.15]], "top_of_the_easiest_route_A": [[6.41, -4.27, 19.05], [-0.03, -0.02, 19.1], [2.07, -0.14, 19.0], [2.14, -2.21, 19.09], [4.22, -2.2, 18.96], [4.22, -4.28, 18.87], [10.56, -0.16, 19.13], [4.22, 4.1, 19.36], [6.41, 4.2, 19.0], [6.3, 1.95, 19.12], [8.38, 2.06, 19.04], [8.47, -0.02, 19.1], [8.36, -2.13, 18.97], [2.14, 1.96, 19.13], [4.22, 2.05, 19.14], [4.22, -0.14, 18.91], [6.37, -0.15, 19.0], [6.3, -2.21, 19.07], [5.82, -5.66, 21.23], [5.84, -2.35, 21.23], [2.57, -2.35, 21.23], [2.66, 0.99, 21.28], [9.19, -2.43, 21.35], [8.93, 0.67, 21.23], [5.76, 1.0, 21.26], [5.55, 3.93, 21.37], [6.02, 2.01, 12.78], [6.2, -0.24, 12.59], [8.27, -0.32, 12.81], [8.29, -2.32, 12.83], [4.05, 4.05, 12.75], [4.0, 1.87, 12.58], [4.14, -0.23, 12.69], [3.99, -2.28, 12.61], [6.16, -2.38, 12.82], [6.2, -4.43, 12.68], [1.95, 1.99, 12.79], [1.95, -0.17, 12.86], [1.88, -2.27, 12.78], [8.21, 1.93, 12.79], [4.06, -4.3, 12.75], [10.4, -0.12, 12.78], [-0.14, -0.18, 12.8], [6.15, 4.09, 12.68], [6.23, -0.16, 14.8], [6.22, -2.27, 14.86], [8.35, -2.27, 14.9], [2.0, 1.96, 14.86], [4.1, 1.95, 14.79], [4.12, -0.16, 14.8], [4.08, -2.26, 14.78], [4.1, -4.38, 14.81], [6.23, -4.39, 14.83], [-0.12, -0.14, 14.87], [2.03, -0.15, 14.83], [1.98, -2.27, 14.84], [8.31, 1.95, 14.79], [8.33, -0.16, 14.87], [10.43, -0.14, 14.8], [4.11, 4.08, 14.85], [6.2, 4.08, 14.85], [6.2, 1.96, 14.85], [6.26, -2.25, 16.92], [6.29, -4.35, 16.94], [2.1, 1.98, 16.99], [2.06, -0.12, 16.95], [4.18, -0.07, 16.95], [4.16, -2.23, 16.9], [4.17, -4.38, 16.97], [10.5, -0.14, 16.97], [-0.1, -0.09, 16.99], [6.27, 4.1, 16.95], [2.06, -2.25, 16.94], [8.38, 1.99, 16.94], [8.42, -0.09, 16.97], [8.4, -2.24, 16.96], [4.18, 4.09, 17.04], [4.17, 2.01, 16.97], [6.24, 1.98, 16.97], [6.28, -0.12, 16.92], [7.41, -3.91, 22.75], [7.42, -0.76, 22.73], [4.26, -0.74, 22.71], [4.26, 2.39, 22.88], [10.6, -0.72, 22.82], [4.26, -3.92, 22.71], [7.44, 2.42, 22.74], [1.11, -0.75, 22.73], [9.38, -2.14, 1.13], [9.39, 1.04, 1.1], [6.23, 1.01, 1.11], [6.24, 4.2, 1.12], [6.22, -5.31, 1.1], [6.21, -2.14, 1.09], [3.06, -2.14, 1.09], [3.04, 1.0, 1.11], [11.03, -0.53, 2.66], [4.69, -3.7, 2.65], [7.86, 2.63, 2.65], [1.52, -0.54, 2.66], [7.85, -3.7, 2.66], [7.85, -0.53, 2.66], [4.69, -0.54, 2.65], [4.69, 2.63, 2.69], [9.49, 1.08, 4.23], [3.16, -2.09, 4.24], [6.32, 4.24, 4.23], [6.32, -5.26, 4.24], [6.32, -2.09, 4.24], [6.32, 1.08, 4.25], [3.15, 1.08, 4.24], [9.49, -2.1, 4.25], [4.79, -3.64, 5.82], [4.79, -0.47, 5.82], [1.62, -0.48, 5.82], [7.95, -3.65, 5.81], [7.95, -0.48, 5.78], [7.97, 2.68, 5.79], [4.8, 2.68, 5.81], [11.13, -0.49, 5.77], [6.39, -2.03, 7.38], [6.44, 1.13, 7.39], [3.23, 1.14, 7.38], [9.59, -2.08, 7.36], [9.63, 1.14, 7.37], [3.27, -2.0, 7.38], [6.45, 4.28, 7.33], [6.43, -5.19, 7.38], [8.12, -0.38, 8.88], [8.09, 2.8, 8.89], [4.94, 2.68, 8.98], [11.3, -0.52, 8.79], [4.86, -3.58, 9.03], [4.85, -0.36, 9.01], [1.69, -0.41, 9.05], [7.97, -3.59, 8.97], [10.14, 0.36, 10.81], [3.37, -2.0, 10.52], [6.42, 4.33, 10.52], [6.42, -4.97, 10.58], [7.66, 1.38, 10.87], [3.32, 1.27, 10.51], [6.55, -1.57, 10.43], [9.59, -2.1, 10.23]]}, "notes_on_the_results": {"doubts": ["For Al in place of W, with one W vacancy, at the interface: at its highest point in either direction the two sides have sheared by 0.4 Å, which one defect couldn't do to a wide interface, so that barrier may depend on the cell's width.", "For Al as an interstitial, or on a site beside an interstitial W atom, at the interface: at its highest point in either direction the two sides have sheared by 0.5 Å, which one defect couldn't do to a wide interface, so that barrier may depend on the cell's width."]}, "run_times": ["search for forms and paths on the learned potential PET-MAD, 32 runs (127 to 144 atoms): 2 to 3,370 s each on 8 vCPUs (AMD EPYC, Intel Xeon).", "search for forms and paths on the learned potential PET-MAD, 2 runs (142 to 144 atoms): 3,824 to 6,182 s each on 16 vCPUs (Intel Xeon).", "force constants on the learned potential PET-MAD, from which DFT's optimiser starts, 22 runs (142 to 144 atoms): 36 to 384 s each on 8 vCPUs (AMD EPYC, Intel Xeon).", "r²SCAN relaxations of forms, paths and saddles in the DFT code, 29 runs (142 to 144 atoms): 11 to 474 s each on one H100.", "r²SCAN single point, with a search for lower electronic states, in the DFT code, 20 runs (127 to 144 atoms): 34 to 63 s each on one H100.", "PBEsol stresses of the perfect crystal, for its lattice, in the DFT code (1 atoms): 4 s on 16 vCPUs (AMD EPYC).", "PBEsol single point, with a search for lower electronic states, in the DFT code, 11 runs (127 to 144 atoms): 15 to 40 s each on one H100.", "RPBE stresses of the perfect crystal, for its lattice, in the DFT code (1 atoms): 5 s on 16 vCPUs (AMD EPYC).", "RPBE single point, with a search for lower electronic states, in the DFT code, 11 runs (127 to 144 atoms): 15 to 33 s each on one H100.", "r²SCAN single point, with a search for lower electronic states, in the DFT code, 2 runs (128 to 143 atoms): 710 to 775 s each on 16 vCPUs (Intel Xeon).", "PBEsol single point, with a search for lower electronic states, in the DFT code, 2 runs (128 to 143 atoms): 151 to 383 s each on 16 vCPUs (Intel Xeon).", "RPBE single point, with a search for lower electronic states, in the DFT code, 2 runs (128 to 143 atoms): 161 to 358 s each on 16 vCPUs (AMD EPYC 9R45, Intel Xeon).", "r²SCAN relaxations of forms, paths and saddles in the DFT code, 5 runs (127 to 128 atoms): 358 to 1,468 s each on 8 vCPUs (AMD EPYC 9755)."]}